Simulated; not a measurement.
{"formula": "RbHIBr", "space_group": "Pm", "property": "band gap", "method": {"name": "HSE06, without phonons or spin–orbit coupling, but for the values that name the coupling", "program": "dft"}, "notes": ["The change that spin–orbit coupling makes to the gap is from HSE06 made self-consistent with it.", "Coordinates of k are in the reciprocal axes of the conventional cell."], "structure": {"cell": {"a": 5.882, "b": 4.611, "c": 5.454, "beta": 98.37}, "sites": [["Rb", "1a", 0, 0, 0], ["H", "1b", 0.2535, 0.5, 0.6907], ["I", "1b", 0.5024, 0.5, 0.9848], ["Br", "1b", 0.0151, 0.5, 0.4977]], "relaxed_in": "r²SCAN+rVV10", "starting_structure": "a calculated one from the Alexandria database"}, "values": {"band_gap_eV": 4.84, "gap_type": "indirect", "valence_top_at": "zone-boundary point k = (0.5, 0.5, −0.5)", "conduction_bottom_at": "Γ", "least_direct_gap_eV": 4.91, "least_direct_gap_at": "Γ", "band_gap_with_spin_orbit_eV": 4.66, "gap_type_with_spin_orbit": "direct, or nearly so", "least_direct_gap_with_spin_orbit_eV": 4.66}, "ground_state": {"method": "r²SCAN+rVV10", "program": "dft", "energy_above_hull_meV_per_atom": 56, "band_gap_eV": 4.35, "band_gap_with_spin_orbit_eV": 4.15, "magnetic_order": "none"}, "notes_on_the_results": {"on_the_method": {"known_error": "In our tests on ten ionic halides to which it gave 4 to 6 eV, HSE06 was 1.1 to 2.6 eV narrower than the measured band gap."}}, "run_times": {"this_property": ["HSE06 single point with band energies, 2 runs (4 atoms): 7 s (36 k-points, bands at 6 k-points) and 8 s (24 k-points, bands at 1 k-point) on 16 vCPUs (Intel Xeon).", "HSE06+SOC single point with band energies (4 atoms, 24 k-points, bands at 1 k-point): 30 s on 16 vCPUs (Intel Xeon).", "Together these used 12 vCPU-minutes."]}}